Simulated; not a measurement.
{"formula": "VW3Cr2B4", "space_group": "Amm2", "property": "orbital make-up of the electronic states", "method": {"name": "r²SCAN, with Löwdin's projections of the states", "program": "our DFT code", "known_error": "In our tests on 61 crystals, our DFT code and VASP agreed within 0.05 eV on a centre and 1 point on a share nine times in ten, but another choice of orbitals often changes a share by 10 to 60% of itself, and typically moves a centre by 0.1 eV, or by 0.3 for an early metal's d and 0.7 for a metal's p."}, "notes": ["Our DFT code projects the states on free atoms' orbitals, made orthogonal by Löwdin's method, and our own script averages over energy, so counts and shares are approximate.", "A shell's centre is the mean energy of the middle 80% of its filled states, over all its element's atoms, and its marks are the means around their 10% and 90% points. Its count includes its share of the bonds, so a formally empty shell has one too.", "Energies are from the Fermi level, and states are counted down to −17 eV. A shell may have gaps between its marks, so its centre is a mean and needn't be a level. Weight in a distant band can pull a mark far out, and the centre too.", "Densities of states are of both spins, and are converged to about 5%, except beside narrow peaks and in dips. Those at the Fermi level are averaged over about 0.1 eV, so beside a steep edge they take in its tail.", "The rest of the states lies in shells that aren't named, such as most elements' outer s, or in no orbital, as between the atoms. Most metals' empty p shells aren't projected on, so their neighbours' counts and shares take in part of that weight.", "These states are calculated without spin–orbit coupling, which would split W 5d."], "structure": {"cell": {"a": 3.102, "b": 8.127, "c": 8.148}, "sites": [["V", "2a", 0, 0, 0], ["W", "2a", 0, 0, 0.353], ["W", "4d", 0, 0.1777, 0.6783], ["Cr", "4e", 0.5, 0.2474, 0.9278], ["B", "2b", 0.5, 0, 0.5622], ["B", "2b", 0.5, 0, 0.7973], ["B", "4e", 0.5, 0.1123, 0.1721]], "relaxed_in": "r²SCAN", "starting_structure": "a calculated one, made by putting other elements into a structure from the Materials Project or the Crystallography Open Database and relaxing it with the learned potential PET-OMat"}, "values": {"filled_shells": {"V 3d": {"electrons_per_atom": 3.9, "centre_eV": -2.85, "lower_mark_eV": -6.1, "upper_mark_eV": -0.6}, "W 5d": {"electrons_per_atom": 4.9, "centre_eV": -4.22, "lower_mark_eV": -8.0, "upper_mark_eV": -1.5}, "Cr 3d": {"electrons_per_atom": 5.1, "centre_eV": -2.66, "lower_mark_eV": -5.6, "upper_mark_eV": -0.6}, "B 2p": {"electrons_per_atom": 2.6, "centre_eV": -5.02, "lower_mark_eV": -8.7, "upper_mark_eV": -2.5}}, "states_at_the_fermi_level_per_eV_per_atom": 0.44, "mean_states_per_eV_per_atom_in_ranges_from_the_fermi_level": {"−1.5 to 0 eV": 0.34, "−0.3 to 0 eV": 0.41, "0 to 0.3 eV": 0.54, "0 to 1.5 eV": 0.78}, "shares_at_the_fermi_level_percent": {"Cr 3d": 43, "W 5d": 31, "V 3d": 17, "B 2p": 6, "the rest": 3}, "states_at_the_fermi_level_per_eV_per_atom_of_its_element": {"V 3d": 0.77, "W 5d": 0.45, "Cr 3d": 0.95, "B 2p": 0.067}}, "ground_state": {"method": "r²SCAN", "program": "our DFT code", "energy_above_hull_meV_per_atom": 0, "magnetic_order": "none"}, "notes_on_the_results": {"notes": ["Within 1.5 eV of the Fermi level the density of states, per eV and atom and averaged over about 0.1 eV, is highest (1.17) at +1.20 eV. Within 1.5 eV of the Fermi level it is lowest (0.24) at −1.25 eV."]}, "run_times": {"this_property": ["Our DFT code, r²SCAN single point with density of states (10 atoms, 396 k-points, 3,024-point k-mesh for the density of states): 36 s on 16 vCPUs (AMD EPYC)."]}}